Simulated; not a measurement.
{"material": "amorphous Co₇₅B₂₀Cr₅", "nominal_atomic_percent": {"B": 20.0, "Co": 75.0, "Cr": 5.0}, "how_its_cells_were_made": "The learned potential PET-OMat-S 1.0 cooled 4 melts of about 100 atoms (starting temperature 2200 to 2700 K) at 61 to 74 K/ps, with its pressure corrected to DFT's, to 45% of their starting temperature, and then to 300 K in a few ps. VASP, in r²SCAN at one k-point, with collinear spin from a ferromagnetic start, then relaxed each glass's atoms and volume at 0 K. So fast a quench leaves more disorder than a real glass has, and the composition may really crystallise or unmix.", "cell": "Number 1 of 3. One cell's values scatter about the glass's.", "atoms_in_the_cell": {"B": 20, "Co": 74, "Cr": 5}, "structure": {"method": "A learned potential's quench, relaxed in r²SCAN by VASP.", "cubic_cell_side_angstrom": 9.921, "positions_angstrom": {"B": [[9.75, 2.08, 8.5], [2.64, 1.75, 3.8], [2.53, 8.79, 0.92], [1.46, 6.72, 8.77], [2.21, 8.34, 3.96], [1.96, 9.6, 9.0], [7.33, 7.36, 9.25], [5.22, 2.48, 6.6], [5.28, 4.62, 9.83], [9.43, 9.05, 7.06], [8.62, 2.76, 5.36], [5.36, 1.3, 9.39], [4.26, 7.74, 7.36], [8.67, 6.28, 4.24], [2.3, 3.87, 0.2], [5.76, 7.46, 2.69], [1.54, 3.74, 5.8], [8.66, 8.43, 9.9], [4.5, 0.91, 6.13], [6.36, 5.22, 7.14]], "Co": [[4.96, 6.34, 5.99], [6.59, 2.91, 0.1], [6.65, 9.56, 3.22], [2.78, 7.56, 5.73], [0.72, 3.78, 1.37], [8.62, 0.88, 4.09], [0.81, 0.87, 3.09], [5.17, 8.89, 5.94], [1.33, 8.35, 7.46], [7.18, 3.26, 6.96], [9.89, 5.51, 2.76], [5.01, 9.1, 1.61], [9.6, 4.54, 4.94], [2.44, 3.74, 7.71], [8.88, 6.35, 0.72], [9.01, 9.61, 1.66], [3.41, 5.42, 9.69], [0.87, 4.88, 9.01], [8.91, 1.14, 6.63], [4.7, 0.85, 4.03], [7.1, 5.27, 9.13], [3.49, 9.55, 7.55], [3.54, 7.23, 1.73], [7.2, 3.66, 3.89], [9.16, 1.92, 0.85], [8.7, 8.21, 3.5], [6.06, 0.82, 7.42], [4.83, 4.16, 7.82], [0.67, 7.0, 4.53], [7.0, 0.41, 0.52], [9.84, 0.16, 8.88], [5.32, 4.03, 5.4], [1.63, 2.16, 9.39], [1.02, 8.2, 2.4], [7.83, 1.63, 8.66], [2.62, 2.23, 1.78], [9.9, 3.36, 7.02], [1.8, 3.74, 3.66], [6.87, 7.24, 7.2], [8.55, 5.23, 7.23], [8.83, 3.78, 9.23], [4.94, 5.7, 3.54], [3.13, 7.84, 9.23], [3.88, 1.84, 7.96], [7.78, 9.18, 8.22], [3.09, 6.07, 7.53], [3.12, 4.97, 5.37], [2.48, 6.19, 3.49], [9.4, 2.95, 3.15], [0.73, 2.04, 5.07], [2.97, 9.8, 2.61], [0.37, 9.29, 5.18], [8.15, 4.15, 1.54], [7.34, 6.0, 2.71], [3.57, 0.46, 0.07], [4.31, 8.15, 3.92], [9.27, 7.13, 8.35], [5.77, 4.07, 1.93], [1.49, 6.12, 1.06], [3.36, 4.61, 1.96], [1.25, 0.42, 0.95], [0.75, 8.13, 0.08], [5.19, 6.47, 8.59], [7.16, 8.03, 1.29], [8.88, 7.33, 5.98], [4.1, 3.0, 0.02], [7.23, 5.42, 5.35], [4.33, 3.13, 3.48], [3.25, 2.52, 5.62], [5.52, 6.3, 1.01], [5.06, 1.56, 1.69], [6.63, 7.45, 4.54], [7.29, 1.85, 2.38], [6.6, 1.71, 5.13]], "Cr": [[7.53, 9.32, 5.71], [1.47, 1.11, 7.13], [2.71, 0.08, 5.2], [0.94, 5.81, 6.65], [5.47, 8.84, 9.07]]}}, "density": {"method": "The volume that VASP's r²SCAN gave after the learned potential's quench.", "known_error": "Against 31 measured amorphous metals it was 3% high on average, and its root-mean-square error in a change was 9%.", "g_per_cm3": 8.23}}